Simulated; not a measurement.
{"material": "amorphous Zr₀.₉Zn₀.₁O₁.₃₈N₀.₃₅ on Si", "family": "amorphous insulators on silicon, germanium and other cubic channels", "design": {"channel": "Si", "host": "Zr", "guest": "Zn", "share": 0.1, "nitrogen": 0.2}, "what": "one periodic stack of amorphous Zr₀.₉Zn₀.₁O₁.₃₈N₀.₃₅ and Si(001), with two interfaces", "formula": "Zn4Zr38N18O69Si88", "method": "A stack is periodic, with two abrupt interfaces on Si(001), and has no native oxide, interlayer, hydrogen or fixed charge. The insulator has just enough extra anions to take the electrons of the faces' cut bonds. The insulator was melted and quenched between the faces by the learned potential PET-MAD, with every mass set to 25 u, under restraints that keep the channel whole, its back bonds free of anions, the anions apart and the film unpolarised. Then r²SCAN relaxed it for up to about eight steps at one k-point, with the channel's inner planes held, and lined up the two sides by the potentials at their atoms. The insulator's edges are medians over 6 cells of the glass alone, which PET-MAD quenched and r²SCAN relaxed. They are from PBE0 with 1/ε∞ of exact exchange, in one snapshot of PET-MAD's zero-point and 300 K vibrations. The channel's edges are HSE06's at r²SCAN's lattice, with the valence edge raised as spin–orbit coupling raises r²SCAN's. The code is our DFT code, but for the channel's lattice and spin–orbit shift and the glass's ε∞, which are VASP's.", "check_against_measurements": {"summary": "This method failed its check, against internal photoemission from one group on 12 channels and photoemission from seven groups on silicon. Between channels, a change in the insulator's conduction edge over the channel's valence edge was 0.68 eV off (root mean square), where 0.5 was allowed and predicting no change gives 0.70. A change of insulator was 0.69 eV off for electrons, against 0.64, and 0.87 for holes, against 0.92. Without silica, both were about twice as far off as predicting no change. Against internal photoemission, the conduction edges of insulators other than silica lay 0.5 eV too low on silicon, on average, and 0.5 eV too high on germanium. Barriers for holes were 0.7 eV too high on average, and Al₂O₃'s and HfO₂'s on silicon 0.9 to 2.3 eV too high. Nine of the alloy channels weren't compared, SiGe among them. The channel's gap, which the barrier for electrons subtracts, is unchecked, as are the density, the permittivity and the bonds.", "properties": {}}, "caveats": ["The potential feels no long-range field, and it sets where the ions near the interface end up, and so the interface's dipole. Melting eight pairs again in r²SCAN moved their mean barriers by up to 0.7 eV, and the standard errors leave that out.", "A stack has a gap if r²SCAN gives it over 0.3 eV at its one k-point. The others are averaged in, and the mean is unsound if they are the majority.", "By our own rule, a cell is partly crystallised if its cations' strongest Bragg peak is over half a perfect crystal's. Glassy ones have 0.15 to 0.4 of it, and some lie between.", "The hybrid's gaps of these glasses can miss those of real films by about 2 eV either way. Silica's is 9.9 eV against a measured 8.9 (Afanas'ev and Stesmans, 2000)."], "why_null": "On silicon, melts by this potential put the conduction edges of Al₂O₃, AlN and ZrO₂ 0.9 to 1.7 eV below those from internal photoemission, so such melts' barriers are left null where the cations are mostly Al or mostly Zr.", "against_photoemission": "This very pair wasn't compared. In the check's ZrO₂ on Si, the insulator's conduction edge over the channel's valence edge is 0.57 eV below the median of 3 series of measurements (whose values span 1.0 eV), and the barrier for holes is 0.30 eV above the median of 3 series of measurements (whose values span 0.6 eV). Nitrogen moves the valence edge, and this design may miss by another amount.", "this_stack": {"electron_barrier_ev": null, "hole_barrier_ev": null, "r2scan_gap_at_one_k_point_ev": 1.23}, "mean_of_all_stacks": {"electron_barrier_ev": null, "hole_barrier_ev": null, "percent_with_a_gap": 100.0}, "partly_crystallised": false, "strongest_bragg_peak_of_the_cations": 0.235, "mean_atom_of_the_channel_faces": {"bonds_to_insulator_anions": 2.0, "bonds_to_insulator_cations": 0.0, "bonds_along_the_face": 0.0, "share_with_under_four_bonds": 0.0}, "largest_force_left_ev_angstrom": 0.075, "quench_ps": 13.8, "structure_from_learned_potential": {"lattice_angstrom": [[10.88, 0.0, 0.0], [0.0, 10.88, 0.0], [0.0, 0.0, 30.452]], "sites_fractional": [["Si", 0.9828, 0.0358, 0.448], ["Si", 0.2923, 0.2805, 0.4457], ["Si", 0.0285, 0.5136, 0.4459], ["Si", 0.2133, 0.7407, 0.4533], ["Si", 0.5111, 0.0161, 0.447], ["Si", 0.724, 0.2239, 0.4468], ["Si", 0.4862, 0.4945, 0.4366], ["Si", 0.6865, 0.6981, 0.4499], ["Si", 0.1348, 0.3757, 0.4013], ["Si", 0.3778, 0.1263, 0.4012], ["Si", 0.11, 0.8863, 0.4083], ["Si", 0.3602, 0.6378, 0.4027], ["Si", 0.6224, 0.3678, 0.4], ["Si", 0.8661, 0.1361, 0.3968], ["Si", 0.617, 0.8662, 0.4042], ["Si", 0.8658, 0.6205, 0.4093], ["Si", 0.0032, 0.2548, 0.3565], ["Si", 0.2448, 0.9977, 0.3599], ["Si", 0.992, 0.7518, 0.3616], ["Si", 0.251, 0.5036, 0.3563], ["Si", 0.4995, 0.2469, 0.3552], ["Si", 0.7461, 0.9938, 0.3579], ["Si", 0.4943, 0.75, 0.3572], ["Si", 0.7517, 0.4981, 0.3588], ["Si", 0.125, 0.125, 0.3126], ["Si", 0.375, 0.375, 0.3126], ["Si", 0.125, 0.625, 0.3126], ["Si", 0.375, 0.875, 0.3126], ["Si", 0.625, 0.125, 0.3126], ["Si", 0.875, 0.375, 0.3126], ["Si", 0.625, 0.625, 0.3126], ["Si", 0.875, 0.875, 0.3126], ["Si", 0.0, 0.0, 0.268], ["Si", 0.25, 0.25, 0.268], ["Si", 0.0, 0.5, 0.268], ["Si", 0.25, 0.75, 0.268], ["Si", 0.5, 0.0, 0.268], ["Si", 0.75, 0.25, 0.268], ["Si", 0.5, 0.5, 0.268], ["Si", 0.75, 0.75, 0.268], ["Si", 0.125, 0.375, 0.2233], ["Si", 0.375, 0.125, 0.2233], ["Si", 0.125, 0.875, 0.2233], ["Si", 0.375, 0.625, 0.2233], ["Si", 0.625, 0.375, 0.2233], ["Si", 0.875, 0.125, 0.2233], ["Si", 0.625, 0.875, 0.2233], ["Si", 0.875, 0.625, 0.2233], ["Si", 0.0, 0.25, 0.1786], ["Si", 0.25, 0.0, 0.1786], ["Si", 0.0, 0.75, 0.1786], ["Si", 0.25, 0.5, 0.1786], ["Si", 0.5, 0.25, 0.1786], ["Si", 0.75, 0.0, 0.1786], ["Si", 0.5, 0.75, 0.1786], ["Si", 0.75, 0.5, 0.1786], ["Si", 0.125, 0.125, 0.134], ["Si", 0.375, 0.375, 0.134], ["Si", 0.125, 0.625, 0.134], ["Si", 0.375, 0.875, 0.134], ["Si", 0.625, 0.125, 0.134], ["Si", 0.875, 0.375, 0.134], ["Si", 0.625, 0.625, 0.134], ["Si", 0.875, 0.875, 0.134], ["Si", 0.0, 0.0022, 0.0899], ["Si", 0.2521, 0.2454, 0.0883], ["Si", 0.0078, 0.4975, 0.087], ["Si", 0.2493, 0.7464, 0.0907], ["Si", 0.5056, 0.0007, 0.0859], ["Si", 0.7524, 0.2439, 0.0898], ["Si", 0.5002, 0.4998, 0.0898], ["Si", 0.7537, 0.7473, 0.0866], ["Si", 0.1346, 0.3686, 0.0412], ["Si", 0.3788, 0.1299, 0.0405], ["Si", 0.125, 0.8734, 0.0482], ["Si", 0.3666, 0.6169, 0.0458], ["Si", 0.6286, 0.3724, 0.0478], ["Si", 0.8791, 0.1244, 0.043], ["Si", 0.6302, 0.8708, 0.0391], ["Si", 0.8878, 0.6257, 0.0412], ["Si", 0.9827, 0.2708, 0.998], ["Si", 0.27, 0.9699, 0.0042], ["Si", 0.003, 0.7693, 0.9961], ["Si", 0.276, 0.4743, 0.9943], ["Si", 0.4876, 0.2838, 0.9983], ["Si", 0.7898, 0.9725, 0.9966], ["Si", 0.4733, 0.7546, 0.0023], ["Si", 0.7754, 0.4732, 0.0045], ["N", 0.8352, 0.2007, 0.6904], ["O", 0.5638, 0.2259, 0.9566], ["Zr", 0.0863, 0.5861, 0.9058], ["O", 0.6322, 0.0331, 0.6828], ["Zr", 0.5363, 0.8464, 0.5421], ["Zr", 0.3569, 0.5056, 0.8231], ["N", 0.0817, 0.7442, 0.9479], ["O", 0.8899, 0.6074, 0.9031], ["N", 0.6086, 0.3403, 0.7201], ["O", 0.7063, 0.7008, 0.6561], ["Zr", 0.641, 0.5228, 0.6819], ["Zr", 0.8271, 0.7568, 0.8653], ["N", 0.2271, 0.6779, 0.5999], ["Zr", 0.146, 0.7093, 0.8007], ["Zr", 0.4235, 0.2909, 0.7307], ["O", 0.389, 0.1474, 0.7737], ["Zr", 0.1035, 0.5106, 0.6155], ["Zr", 0.1505, 0.8774, 0.9075], ["O", 0.2028, 0.5891, 0.8546], ["Zr", 0.0187, 0.0002, 0.814], ["O", 0.4594, 0.5845, 0.8736], ["Zr", 0.034, 0.538, 0.7174], ["Zr", 0.0882, 0.7621, 0.5528], ["N", 0.7403, 0.1541, 0.775], ["N", 0.4093, 0.4053, 0.9734], ["Zr", 0.7649, 0.6832, 0.7589], ["O", 0.9665, 0.7592, 0.5049], ["N", 0.0613, 0.185, 0.6421], ["O", 0.5173, 0.707, 0.5817], ["Zr", 0.8718, 0.7548, 0.6335], ["Zr", 0.8288, 0.869, 0.5227], ["O", 0.3199, 0.1692, 0.8932], ["O", 0.6602, 0.8115, 0.8805], ["Zr", 0.0463, 0.8484, 0.7136], ["N", 0.5765, 0.1268, 0.8531], ["O", 0.2704, 0.2205, 0.4947], ["O", 0.393, 0.3923, 0.4634], ["Zn", 0.0266, 0.0443, 0.5999], ["O", 0.0323, 0.2012, 0.9527], ["O", 0.4376, 0.2319, 0.6665], ["O", 0.2343, 0.7966, 0.5027], ["Zr", 0.2537, 0.2404, 0.6356], ["N", 0.5778, 0.6554, 0.7315], ["Zr", 0.6874, 0.1489, 0.5441], ["O", 0.8004, 0.2349, 0.8887], ["O", 0.0785, 0.5281, 0.7846], ["O", 0.865, 0.9768, 0.4739], ["O", 0.0097, 0.4129, 0.88], ["O", 0.1926, 0.5089, 0.9511], ["O", 0.6871, 0.7604, 0.4997], ["O", 0.396, 0.9242, 0.5793], ["O", 0.7694, 0.0332, 0.9464], ["O", 0.7037, 0.516, 0.9588], ["O", 0.9054, 0.1532, 0.5685], ["Zr", 0.8916, 0.2903, 0.624], ["Zr", 0.3692, 0.3179, 0.5434], ["Zr", 0.5306, 0.5077, 0.9301], ["O", 0.0484, 0.1287, 0.4835], ["O", 0.997, 0.4303, 0.4877], ["O", 0.0455, 0.0225, 0.8833], ["Zr", 0.3964, 0.5744, 0.6012], ["O", 0.4383, 0.9073, 0.7372], ["Zn", 0.7029, 0.0317, 0.8203], ["O", 0.4445, 0.4834, 0.5488], ["O", 0.3653, 0.8584, 0.9937], ["O", 0.5858, 0.5882, 0.4608], ["O", 0.4954, 0.9501, 0.9275], ["O", 0.0018, 0.341, 0.7424], ["Zr", 0.0475, 0.361, 0.8157], ["O", 0.523, 0.2234, 0.5422], ["O", 0.8444, 0.929, 0.8305], ["Zr", 0.7841, 0.0333, 0.7231], ["N", 0.1968, 0.9335, 0.6833], ["N", 0.8785, 0.3756, 0.9777], ["O", 0.2482, 0.3487, 0.8269], ["N", 0.7873, 0.2561, 0.4963], ["Zn", 0.9134, 0.1147, 0.9137], ["O", 0.9551, 0.734, 0.762], ["Zr", 0.5632, 0.8201, 0.7012], ["O", 0.2327, 0.1927, 0.7121], ["Zr", 0.6026, 0.0846, 0.9187], ["O", 0.9753, 0.0237, 0.7421], ["N", 0.2965, 0.1587, 0.5798], ["O", 0.9961, 0.6859, 0.6754], ["Zr", 0.342, 0.6134, 0.7159], ["N", 0.6743, 0.9604, 0.5525], ["O", 0.3039, 0.8269, 0.8797], ["Zr", 0.9628, 0.2705, 0.5185], ["O", 0.9852, 0.434, 0.6607], ["O", 0.9788, 0.6411, 0.5905], ["O", 0.4433, 0.9624, 0.492], ["O", 0.7641, 0.6486, 0.8211], ["O", 0.8952, 0.9016, 0.6748], ["O", 0.4966, 0.3564, 0.8237], ["Zr", 0.2784, 0.8489, 0.6266], ["N", 0.262, 0.4028, 0.601], ["Zr", 0.3916, 0.2066, 0.8373], ["Zr", 0.0418, 0.1813, 0.708], ["O", 0.1989, 0.5121, 0.6834], ["O", 0.8915, 0.8677, 0.9832], ["O", 0.3648, 0.4513, 0.7518], ["O", 0.7103, 0.2078, 0.6057], ["O", 0.1706, 0.6959, 0.7304], ["O", 0.8394, 0.3677, 0.8098], ["O", 0.2052, 0.0004, 0.9566], ["O", 0.0566, 0.1767, 0.8092], ["O", 0.3299, 0.6588, 0.7866], ["Zr", 0.834, 0.4216, 0.912], ["N", 0.1607, 0.9087, 0.7812], ["O", 0.7339, 0.4024, 0.645], ["O", 0.918, 0.8704, 0.5824], ["O", 0.7162, 0.8607, 0.7426], ["N", 0.5016, 0.683, 0.9533], ["O", 0.1323, 0.6149, 0.4604], ["Zr", 0.796, 0.3224, 0.7433], ["O", 0.9936, 0.3792, 0.5765], ["O", 0.4613, 0.5159, 0.6625], ["N", 0.152, 0.9323, 0.5767], ["O", 0.3995, 0.7517, 0.6686], ["O", 0.8147, 0.5228, 0.7267], ["O", 0.0389, 0.7764, 0.856], ["Zn", 0.1844, 0.1639, 0.9275], ["Zr", 0.2805, 0.0209, 0.5383], ["Zr", 0.6826, 0.2902, 0.8378], ["O", 0.6202, 0.1152, 0.4623], ["Zr", 0.4805, 0.7849, 0.8978], ["O", 0.6614, 0.427, 0.8845], ["Zr", 0.2866, 0.0002, 0.7393], ["Zr", 0.6305, 0.2155, 0.6637]]}, "structure_after_r2scan": {"lattice_angstrom": [[10.88, 0.0, 0.0], [0.0, 10.88, 0.0], [0.0, 0.0, 30.452]], "sites_fractional": [["Si", 0.9837, 0.035, 0.4475], ["Si", 0.2926, 0.2803, 0.4461], ["Si", 0.0289, 0.5139, 0.446], ["Si", 0.2137, 0.7404, 0.4528], ["Si", 0.5133, 0.0184, 0.4471], ["Si", 0.7253, 0.2261, 0.4468], ["Si", 0.4848, 0.4951, 0.4368], ["Si", 0.6864, 0.6976, 0.4499], ["Si", 0.1347, 0.3759, 0.4016], ["Si", 0.3785, 0.127, 0.4013], ["Si", 0.1104, 0.8857, 0.4085], ["Si", 0.3598, 0.6387, 0.4029], ["Si", 0.6218, 0.3688, 0.4006], ["Si", 0.8664, 0.1369, 0.3969], ["Si", 0.6173, 0.8662, 0.4047], ["Si", 0.8655, 0.62, 0.4098], ["Si", 0.0038, 0.255, 0.3563], ["Si", 0.2448, 0.9976, 0.3598], ["Si", 0.9921, 0.751, 0.3615], ["Si", 0.2513, 0.5033, 0.3563], ["Si", 0.5004, 0.2476, 0.3552], ["Si", 0.7464, 0.994, 0.3579], ["Si", 0.4946, 0.7498, 0.3571], ["Si", 0.7515, 0.4982, 0.3587], ["Si", 0.125, 0.125, 0.3126], ["Si", 0.375, 0.375, 0.3126], ["Si", 0.125, 0.625, 0.3126], ["Si", 0.375, 0.875, 0.3126], ["Si", 0.625, 0.125, 0.3126], ["Si", 0.875, 0.375, 0.3126], ["Si", 0.625, 0.625, 0.3126], ["Si", 0.875, 0.875, 0.3126], ["Si", 0.0, 0.0, 0.268], ["Si", 0.25, 0.25, 0.268], ["Si", 0.0, 0.5, 0.268], ["Si", 0.25, 0.75, 0.268], ["Si", 0.5, 0.0, 0.268], ["Si", 0.75, 0.25, 0.268], ["Si", 0.5, 0.5, 0.268], ["Si", 0.75, 0.75, 0.268], ["Si", 0.125, 0.375, 0.2233], ["Si", 0.375, 0.125, 0.2233], ["Si", 0.125, 0.875, 0.2233], ["Si", 0.375, 0.625, 0.2233], ["Si", 0.625, 0.375, 0.2233], ["Si", 0.875, 0.125, 0.2233], ["Si", 0.625, 0.875, 0.2233], ["Si", 0.875, 0.625, 0.2233], ["Si", 0.0, 0.25, 0.1786], ["Si", 0.25, 0.0, 0.1786], ["Si", 0.0, 0.75, 0.1786], ["Si", 0.25, 0.5, 0.1786], ["Si", 0.5, 0.25, 0.1786], ["Si", 0.75, 0.0, 0.1786], ["Si", 0.5, 0.75, 0.1786], ["Si", 0.75, 0.5, 0.1786], ["Si", 0.125, 0.125, 0.134], ["Si", 0.375, 0.375, 0.134], ["Si", 0.125, 0.625, 0.134], ["Si", 0.375, 0.875, 0.134], ["Si", 0.625, 0.125, 0.134], ["Si", 0.875, 0.375, 0.134], ["Si", 0.625, 0.625, 0.134], ["Si", 0.875, 0.875, 0.134], ["Si", 0.0001, 0.0022, 0.09], ["Si", 0.2517, 0.2459, 0.0886], ["Si", 0.0072, 0.4981, 0.0874], ["Si", 0.25, 0.7462, 0.0908], ["Si", 0.5052, 0.0012, 0.0861], ["Si", 0.7522, 0.2443, 0.0899], ["Si", 0.5003, 0.4994, 0.09], ["Si", 0.7538, 0.7487, 0.0869], ["Si", 0.1348, 0.3702, 0.0416], ["Si", 0.3781, 0.131, 0.0406], ["Si", 0.1253, 0.8735, 0.0485], ["Si", 0.3681, 0.6177, 0.0458], ["Si", 0.6282, 0.3721, 0.0477], ["Si", 0.8798, 0.1264, 0.0432], ["Si", 0.6301, 0.8727, 0.0391], ["Si", 0.8876, 0.6273, 0.0415], ["Si", 0.9833, 0.2725, 0.9983], ["Si", 0.27, 0.9705, 0.0046], ["Si", 0.0028, 0.7713, 0.9964], ["Si", 0.2764, 0.4766, 0.9949], ["Si", 0.4875, 0.2838, 0.9982], ["Si", 0.7903, 0.975, 0.9975], ["Si", 0.4739, 0.7566, 0.0025], ["Si", 0.7753, 0.4748, 0.0053], ["N", 0.8394, 0.2019, 0.6906], ["O", 0.5614, 0.2246, 0.9561], ["Zr", 0.088, 0.587, 0.906], ["O", 0.6321, 0.0389, 0.6831], ["Zr", 0.537, 0.8483, 0.5413], ["Zr", 0.3586, 0.5084, 0.8232], ["N", 0.0793, 0.7459, 0.9479], ["O", 0.8908, 0.6099, 0.9033], ["N", 0.6105, 0.3418, 0.7211], ["O", 0.7088, 0.7014, 0.6573], ["Zr", 0.6418, 0.5247, 0.6829], ["Zr", 0.8283, 0.7606, 0.8664], ["N", 0.2277, 0.6818, 0.6], ["Zr", 0.1472, 0.7119, 0.801], ["Zr", 0.4252, 0.2928, 0.7315], ["O", 0.3905, 0.1488, 0.7744], ["Zr", 0.1027, 0.5132, 0.6157], ["Zr", 0.1494, 0.8793, 0.9077], ["O", 0.2038, 0.5915, 0.8547], ["Zr", 0.0182, 0.003, 0.8139], ["O", 0.4595, 0.5857, 0.8743], ["Zr", 0.0345, 0.5401, 0.7176], ["Zr", 0.0911, 0.7652, 0.5521], ["N", 0.7444, 0.1553, 0.7749], ["N", 0.4095, 0.4068, 0.9742], ["Zr", 0.767, 0.6864, 0.7593], ["O", 0.9695, 0.7609, 0.5046], ["N", 0.0637, 0.1883, 0.6427], ["O", 0.5144, 0.7123, 0.5826], ["Zr", 0.8732, 0.7557, 0.633], ["Zr", 0.8301, 0.8685, 0.5223], ["O", 0.318, 0.168, 0.8926], ["O", 0.6605, 0.8161, 0.8808], ["Zr", 0.0479, 0.8489, 0.7132], ["N", 0.5787, 0.1296, 0.8531], ["O", 0.273, 0.2186, 0.4952], ["O", 0.3921, 0.3934, 0.4643], ["Zn", 0.031, 0.0484, 0.6], ["O", 0.0327, 0.2037, 0.9528], ["O", 0.4391, 0.2375, 0.6668], ["O", 0.2369, 0.7955, 0.5024], ["Zr", 0.2552, 0.2458, 0.6358], ["N", 0.5785, 0.657, 0.7324], ["Zr", 0.6897, 0.1502, 0.5436], ["O", 0.8025, 0.2389, 0.8891], ["O", 0.0781, 0.5307, 0.7849], ["O", 0.8656, 0.9771, 0.4739], ["O", 0.0105, 0.4156, 0.8801], ["O", 0.1945, 0.5119, 0.9515], ["O", 0.6889, 0.7588, 0.5], ["O", 0.3986, 0.9299, 0.579], ["O", 0.7693, 0.0356, 0.9472], ["O", 0.7037, 0.518, 0.9595], ["O", 0.9083, 0.1548, 0.5685], ["Zr", 0.8928, 0.2927, 0.6237], ["Zr", 0.3725, 0.3216, 0.5432], ["Zr", 0.5314, 0.5092, 0.9309], ["O", 0.0507, 0.1267, 0.4833], ["O", 0.9995, 0.4309, 0.4883], ["O", 0.0454, 0.0259, 0.8834], ["Zr", 0.3976, 0.576, 0.6013], ["O", 0.4397, 0.9075, 0.7376], ["Zn", 0.7018, 0.0324, 0.8192], ["O", 0.4503, 0.4851, 0.5498], ["O", 0.365, 0.859, 0.9939], ["O", 0.5853, 0.5881, 0.4609], ["O", 0.4931, 0.95, 0.9276], ["O", 0.0046, 0.3435, 0.7425], ["Zr", 0.0487, 0.3636, 0.8159], ["O", 0.5248, 0.2249, 0.5432], ["O", 0.8453, 0.9315, 0.8308], ["Zr", 0.7851, 0.0345, 0.7224], ["N", 0.1997, 0.9342, 0.6837], ["N", 0.8798, 0.3793, 0.9788], ["O", 0.2498, 0.3521, 0.8268], ["N", 0.7903, 0.2565, 0.4965], ["Zn", 0.9132, 0.1171, 0.9141], ["O", 0.9567, 0.7375, 0.762], ["Zr", 0.5644, 0.8202, 0.7013], ["O", 0.2349, 0.194, 0.7121], ["Zr", 0.6023, 0.0828, 0.9187], ["O", 0.9761, 0.0238, 0.7419], ["N", 0.2983, 0.1636, 0.5806], ["O", 0.9991, 0.6879, 0.6747], ["Zr", 0.3416, 0.6161, 0.7162], ["N", 0.6757, 0.9608, 0.5524], ["O", 0.3023, 0.8269, 0.8799], ["Zr", 0.9662, 0.2703, 0.518], ["O", 0.9839, 0.4381, 0.6605], ["O", 0.9806, 0.643, 0.5898], ["O", 0.4443, 0.9662, 0.4923], ["O", 0.7644, 0.6546, 0.8215], ["O", 0.8974, 0.9027, 0.6741], ["O", 0.498, 0.359, 0.8247], ["Zr", 0.2822, 0.8527, 0.6258], ["N", 0.2632, 0.4082, 0.6005], ["Zr", 0.3931, 0.2085, 0.8378], ["Zr", 0.044, 0.1825, 0.7085], ["O", 0.2002, 0.5126, 0.6841], ["O", 0.8918, 0.8705, 0.9839], ["O", 0.3689, 0.4545, 0.752], ["O", 0.7134, 0.2083, 0.6057], ["O", 0.1704, 0.697, 0.7309], ["O", 0.8401, 0.3698, 0.8096], ["O", 0.2037, 0.0005, 0.957], ["O", 0.0565, 0.179, 0.8087], ["O", 0.3309, 0.6617, 0.7865], ["Zr", 0.8352, 0.4246, 0.9128], ["N", 0.1624, 0.9109, 0.7817], ["O", 0.7328, 0.4013, 0.6462], ["O", 0.9206, 0.8703, 0.5819], ["O", 0.7174, 0.863, 0.7426], ["N", 0.5015, 0.685, 0.9532], ["O", 0.1335, 0.6144, 0.4607], ["Zr", 0.7976, 0.3227, 0.7435], ["O", 0.9949, 0.3811, 0.5769], ["O", 0.4638, 0.5187, 0.6628], ["N", 0.1551, 0.9355, 0.5767], ["O", 0.4001, 0.7536, 0.6694], ["O", 0.8162, 0.5262, 0.7272], ["O", 0.0395, 0.7796, 0.856], ["Zn", 0.1835, 0.1636, 0.9274], ["Zr", 0.2833, 0.0272, 0.538], ["Zr", 0.6839, 0.2925, 0.8385], ["O", 0.6221, 0.1173, 0.463], ["Zr", 0.4803, 0.7859, 0.8973], ["O", 0.6633, 0.4298, 0.885], ["Zr", 0.2887, 0.0013, 0.7399], ["Zr", 0.6309, 0.2197, 0.6631]]}, "definitions": "The barrier for holes is the channel's valence edge less the insulator's, and that for electrons is the insulator's conduction edge less the channel's. By our own rule, the glass's valence edge passes over one filled level for every 20 anions, which in oxides usually puts it 0.2 to 0.7 eV under the highest, and with nitrogen can put it further. Its conduction edge passes over up to as many empty levels that are spread over fewer than ten atoms.", "run_times": ["r²SCAN and HSE06 on the channel's crystal in our DFT code (8 atoms): 26 s on 16 vCPUs (Intel Xeon).", "melt, quench and vibrations of the glass with PET-MAD, 6 runs (109 atoms): 1,376 to 2,894 s each on 4 vCPUs (AMD EPYC, Intel Xeon).", "r²SCAN relaxation of the glass in our DFT code, 6 runs (109 atoms): 301 to 935 s each on 16 vCPUs (Intel Xeon).", "levels of the glass in our DFT code, once with HSE06 and twice with dielectric-dependent PBE0, 6 runs (109 atoms): 356 to 609 s each on 16 vCPUs (AMD EPYC, Intel Xeon).", "melt and quench of the insulator on the channel with PET-MAD, 10 runs (217 atoms): 584 to 1,209 s each on 16 vCPUs (AMD EPYC, Intel Xeon).", "r²SCAN relaxation of the stack in our DFT code, 10 runs (217 atoms): 123 to 539 s each on 16 vCPUs (Intel Xeon)."]}